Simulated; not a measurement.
{"formula": "V3CoRh2", "space_group": "Cmmm", "property": "altermagnetism and spin splitting", "method": {"name": "r²SCAN", "program": "dft", "known_error": "Its classing of a given order agreed with a second analysis for all 137 antiferromagnets in our tests, so it is as sure as the calculated order and structure."}, "notes": ["The remaining notes are on the crystal's structure and ground state.", "r²SCAN puts the magnetic metals Cr, Fe and Co too low in energy beside many of their compounds, so one that has been made can seem unstable, most of all where that element is among its competing phases.", "r²SCAN can give a metal moments that are too large, or that the real one lacks, and can choose the wrong order."], "caution": "The crystal's structure or ground state is in some doubt; see the notes after the results.", "structure": {"cell": {"a": 3.834, "b": 11.464, "c": 7.076}, "sites": [["V", "4k", 0, 0, 0.2449], ["V", "8n", 0, 0.3302, 0.2397], ["Co", "4i", 0, 0.1691, 0], ["Rh", "2b", 0.5, 0, 0], ["Rh", "2c", 0.5, 0, 0.5], ["Rh", "4j", 0, 0.1664, 0.5]], "relaxed_in": "r²SCAN", "starting_structure": "a calculated one from the Alexandria database"}, "values": {"is_altermagnet": false, "largest_spin_moment_within_a_sphere_μB": 1.26}, "ground_state": {"method": "r²SCAN", "program": "dft", "energy_above_hull_meV_per_atom": 69, "magnetic_order": "antiferromagnetic", "kind_of_order_is_decided_in_this_method": false}, "notes_on_the_results": {"notes": ["In the calculated order, spins are opposed in all of the Co–V2 pairs at 2.51 Å and in none at 2.56 Å. An element's sites are numbered as they come in the structure. The real crystal's pattern can be another.", "It isn't an altermagnet, since an inversion takes one spin's atoms to the other's, which makes the two spins' bands the same at every k-point. None of the orders that were searched is one.", "The remaining notes are on the crystal's structure and ground state.", "The magnetic order is undecided, since the lowest states are too close to rank with confidence.", "In its magnetic order, a distortion shifts atoms by up to 0.01 Å, which is averaged out in the structure that is given."]}}